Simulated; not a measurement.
{"formula": "BN", "space_group": "P6_3mc", "property": "a calculation that gave no result", "of": {"calculation": "a switching path"}, "method": {"name": "a switching path, for the crystal as relaxed in r²SCAN", "program": "The DFT code for the ground state"}, "notes": ["The remaining notes are on the crystal's structure and ground state.", "The gap in r²SCAN is typically 20 to 30% too narrow, by our tests."], "structure": {"cell": {"a": 2.544, "c": 4.208}, "sites": [["B", "2b", "1/3", "2/3", 0], ["N", "2b", "1/3", "2/3", 0.3746]], "relaxed_in": "r²SCAN", "starting_structure": "a calculated one from the Materials Project"}, "ground_state": {"method": "r²SCAN", "program": "dft", "energy_above_hull_meV_per_atom": 78, "magnetic_order": "none"}, "notes_on_the_results": {"notes": ["The polarisation would be the change from a reference, a non-polar structure halfway to the reversed crystal, and each one that DFT was given couldn't be relaxed, or changed too far as it relaxed.", "The remaining notes are on the crystal's structure and ground state.", "The crystal lies 78 meV per atom above another structure of this formula, a measured one (COD 9008997) in space group P6_3/mmc, whose strongest bonds, judged by their lengths, form layers."]}, "run_times": {"this_calculation": ["r²SCAN relaxation, 6 runs (4 atoms): from 3 s (180 k-points, 2 steps) to 10 s (640 k-points, 6 steps) on 4 vCPUs (AMD EPYC), summing to 40 s."]}}